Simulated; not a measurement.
{"title": "Selective deposition: the packing of a layer of benzaldehyde on amorphous Si₃N₄ with 4.3 NH₂ and 4.3 NH per nm²", "series": [{"series": "Selective deposition: a layer of benzaldehyde on each surface", "what_changes": "the surface"}, {"series": "Selective deposition: a layer of each inhibitor on amorphous Si₃N₄ with 4.3 NH₂ and 4.3 NH per nm²", "what_changes": "the inhibitor"}], "layer": "a layer of C₇H₇O from benzaldehyde, held by C–N bonds, in place of some of the face's H", "equation": "benzaldehyde + H* → C₇H₇O*", "notation": "A star marks what is bound to the surface.", "method": {"slab": "The slab was cut from a glass that learned NEP potentials quenched from the melt, and that r²SCAN+rVV10 relaxed to zero stress. Its lower part is held, and the cut bonds there are capped with H. The learned PET-MAD-S 1.6 annealed both the glass and the slab's top, and r²SCAN+rVV10 then chose among several forms. For this record DFT relaxed all but the 39 held atoms of the slab's 105 (Si₃₁N₄₆H₂₈), in a periodic cell of 10.73 by 10.87 Å at 87° (1.16 nm²) that is 30 Å high.", "dft": "Plane-wave PAW DFT, with a cutoff of 540 eV (around which the plane waves fade out), the Γ point alone, Gaussian smearing of 0.01 eV and a dipole correction. Each gas is one molecule in a box, at the same cutoff. Structures were converged on r²SCAN+rVV10's own forces, nearly always to 0.04 eV/Å, and to 0.1 unless a doubt says otherwise, by our optimiser, in which a learned potential only chooses the next point. Each energy is then a single point with a search for lower electronic states, magnetic ones included. The values in HSE06-D3(BJ), optB88-vdW, rev-vdW-DF2 and ωB97M-V are such single points on r²SCAN+rVV10's structures, and not those methods' own minima or saddles.", "form": "Its form is the product of a first reaction on the clean face: addition of the face's N–H across its C=O bond. Our rule on r²SCAN+rVV10's rates picked it as the likeliest to last, of the forms that were calculated.", "search": "Molecules were added one at a time, from 477 starts in all, which the potential PET-MAD (PET-MAD-S 1.6, learned from r²SCAN without spin), with D3(BJ) added, relaxed and ranked. In that search each took the lowest site that was left, and the earlier ones kept theirs, though DFT may have preferred other sites at each coverage. The best were also annealed from 450 K with a second learned potential. At each listed coverage DFT took a few steps from the best few of each search, and relaxed the lowest. A lower packing may exist."}, "known_errors": ["This method's transition states missed our check against measurements: r²SCAN+rVV10 put 18 of 19, mostly of small molecules on silicon and metals, lower against the gas than experiments do, and was off by 0.38 eV on average (76% of their mean size, or 3.7 decades in a rate at 250 °C), and rev-vdW-DF2 by 0.30 eV (59%). A second check judged r²SCAN+rVV10's mean errors by pass marks that we fixed beforehand. Its measurements are mostly of small molecules, and its desorptions mostly of weakly bound ones, near 200 K. The 55 free-energy barriers to desorption from metals were 22% off, mostly too high, which passes, but is no better than guessing one value for all (rev-vdW-DF2 was 30% off, mostly too low, and misses). Without Au and Ag r²SCAN+rVV10's error is 32%, which would miss. The 31 on bare oxides and graphite were 18% off, which passes (rev-vdW-DF2 was 29% off, and misses). The 20 prefactors of desorption were 1.5 decades off, mostly too high, which only just passes, but is no better than guessing one value for all. The 16 free-energy barriers to a first reaction on metals were 26% off, mostly too low, which misses (rev-vdW-DF2 was 26% off, mostly too low, and misses). The 14 free-energy barriers to a layer's decomposition on metals were 51% off, mostly too high, which misses, and is no better than guessing one value for all (rev-vdW-DF2 was 50% off, and misses). The worst was four times too high, in a perfect layer that left its fragments no free site, and 3 more layers gave no value. The 10 chances that a precursor reacts at a collision were 4.2 decades off, too high in 8, which misses, and is no better than guessing one value for all (rev-vdW-DF2 was 4.0 decades off, too high in 8, and misses). About half of those references are our estimates from the dose that saturates a face, whereas the calculation is for its best site. The 12 chances that H₂ or CH₄ reacts at a collision with a metal were 1.6 decades off, too high in 12, which passes (rev-vdW-DF2 was 1.0 decades off, too high in 10, and passes). The 43 full layers' densities were 27% off, which misses. On metals the outcome was right for 42 of 43 molecules that react on heating, and 18 of 27 that leave whole, which misses. Another 5 of its slowest cases hadn't ended. No rate was checked for a precursor of Mo, Ru or Hf, on a native oxide, or for any precursor on a layer.", "Of 30 random early layers that were searched again, twice as hard and from another seed, 28 (nine on conductors) were compared in r²SCAN+rVV10, as the other two had since been given another form. The full layer's count changed in 10 (36%), by one molecule in seven and by two in three, so its density is rough. At the same coverage the mean energy of adding moved by 0.05 eV on average (4% of its mean size), either way. The first molecule's moved by over 0.1 eV in five, and by 0.69 eV (32%) at most.", "This is one patch of 1.2 nm² of one glass, whose sites differ from each other and from other patches'. Its top has tetrahedra that share an edge, which may be unusually reactive.", "Every molecule takes one form, that of the first on the clean face, and counts only if it lies about as close to the face as that. Later reactions, such as further bonds to the face or cross-links, are left out, as are the barriers to adding each molecule. The cell holds a whole number of molecules, so the density comes in steps of 0.86 per nm². A real layer has disorder and gaps that so small a cell can't show.", "Energies are electronic ones, extrapolated to no smearing, with no zero-point, thermal or entropy terms and no spin–orbit coupling. They hold for this slab and coverage, and the slab's size wasn't varied for this case.", "These are calculated steps on ideal slabs, and no forecast of whether or where a film grows, even where the methods agree. A rule that we built on such steps called 22 of 50 published cases of selective deposition rightly (44%), where always saying “no selectivity” gets 25.", "The Si₃N₄ slab isn't in its lowest form. The values here count from the slab as it was prepared, unless they say otherwise."], "coverages": {"about": "An energy of adding is the equation's, for each molecule that was added since the row before, and is negative where that is favourable. Heights are those of each molecule's top atom above the clean face's four highest heavy atoms. The hidden share and the widest opening (a circle's diameter) are of the molecules' van der Waals spheres, seen from straight above. The spacing is the mean distance to the nearest molecule's foot. Charges are Bader's, for each molecule's largest fragment. All but the energies are r²SCAN+rVV10's.", "in_order": [{"molecules": 0, "per_nm2": 0.0, "protons_on_the_face": {"N–H": 15}, "dipole_e_Å": 0.48, "levels_from_the_vacuum_eV": {"highest_filled": -4.53, "lowest_empty": -0.76}}, {"molecules": 1, "per_nm2": 0.9, "energy_of_adding_eV": {"r²SCAN+rVV10": -1.0, "rev-vdW-DF2": -0.89, "optB88-vdW": -0.98, "HSE06-D3(BJ)": -1.19, "ωB97M-V": -1.1}, "bonds_to_the_face": {"C–N": {"for_each_molecule": 1.0, "mean_Å": 1.45}}, "hydrogen_bonds": {"its O–H to the face's N": {"for_each_molecule": 1.0, "mean_Å": 1.84}}, "heights_Å": [3.8], "spacing_Å": 10.7, "hidden_share": 0.32, "widest_opening_Å": 7.4, "charge_e": 0.31, "protons_on_the_face": {"N–H": 14}, "dipole_e_Å": 0.09, "levels_from_the_vacuum_eV": {"highest_filled": -5.12, "lowest_empty": -1.31}}, {"molecules": 2, "per_nm2": 1.7, "bonds_to_the_face": {"C–N": {"for_each_molecule": 1.0, "mean_Å": 1.44}}, "hydrogen_bonds": {"its O–H to the face's N": {"for_each_molecule": 1.0, "mean_Å": 1.89}}, "heights_Å": [4.0, 4.7], "spacing_Å": 5.4, "hidden_share": 0.59, "widest_opening_Å": 4.9, "charge_e": 0.34, "protons_on_the_face": {"N–H": 13}, "dipole_e_Å": 0.1, "levels_from_the_vacuum_eV": {"highest_filled": -5.11, "lowest_empty": -1.32}}, {"molecules": 3, "per_nm2": 2.6, "bonds_to_the_face": {"C–N": {"for_each_molecule": 1.0, "mean_Å": 1.45}}, "hydrogen_bonds": {"its O–H to the face's N": {"for_each_molecule": 0.7, "mean_Å": 1.98}}, "heights_Å": [3.5, 4.9, 5.1], "spacing_Å": 3.7, "hidden_share": 0.79, "widest_opening_Å": 3.2, "charge_e": 0.34, "protons_on_the_face": {"N–H": 12}, "dipole_e_Å": 0.17, "levels_from_the_vacuum_eV": {"highest_filled": -5.03, "lowest_empty": -1.43}}, {"molecules": 4, "per_nm2": 3.4, "bonds_to_the_face": {"C–N": {"for_each_molecule": 1.0, "mean_Å": 1.43}}, "hydrogen_bonds": {"the face's N–H to its O": {"for_each_molecule": 0.5, "mean_Å": 2.09}, "its O–H to the face's N": {"for_each_molecule": 0.2, "mean_Å": 2.21}}, "heights_Å": [4.7, 5.3, 5.8, 5.8], "spacing_Å": 4.1, "hidden_share": 0.87, "widest_opening_Å": 2.8, "charge_e": 0.33, "protons_on_the_face": {"N–H": 11}, "dipole_e_Å": 0.56, "levels_from_the_vacuum_eV": {"highest_filled": -4.38, "lowest_empty": -1.18}}, {"molecules": 5, "per_nm2": 4.3, "is": "the full layer", "bonds_to_the_face": {"C–N": {"for_each_molecule": 1.0, "mean_Å": 1.44}}, "hydrogen_bonds": {"the face's N–H to its O": {"for_each_molecule": 0.4, "mean_Å": 2.0}, "its O–H to the face's N": {"for_each_molecule": 0.4, "mean_Å": 1.89}}, "heights_Å": [5.2, 5.5, 5.7, 5.8, 6.9], "spacing_Å": 3.8, "hidden_share": 0.97, "widest_opening_Å": 1.0, "charge_e": 0.34, "protons_on_the_face": {"N–H": 10}, "dipole_e_Å": 0.33, "levels_from_the_vacuum_eV": {"highest_filled": -4.76, "lowest_empty": -1.17}}, {"molecules": 6, "per_nm2": 5.2, "is": "one more than the full layer", "bonds_to_the_face": {"C–N": {"for_each_molecule": 1.0, "mean_Å": 1.44}}, "hydrogen_bonds": {"the face's N–H to its O": {"for_each_molecule": 0.7, "mean_Å": 2.1}, "its O–H to the face's N": {"for_each_molecule": 0.3, "mean_Å": 1.95}}, "heights_Å": [5.3, 5.4, 5.4, 5.9, 6.1, 7.0], "spacing_Å": 3.7, "hidden_share": 1.0, "widest_opening_Å": 0.4, "charge_e": 0.34, "protons_on_the_face": {"N–H": 9}, "dipole_e_Å": 0.17, "levels_from_the_vacuum_eV": {"highest_filled": -4.98, "lowest_empty": -1.19}}]}, "full_layer": {"criterion": "By our own criterion the layer is full once further molecules would each gain over 0.5 eV less than the first, on average. That is the least limit that we use.", "molecules": 5, "per_nm2": 4.3, "count_by_each_method_among_the_listed_coverages": {"r²SCAN+rVV10": 5, "rev-vdW-DF2": 5, "optB88-vdW": 5, "HSE06-D3(BJ)": 5, "ωB97M-V": 5}}, "values": [{"quantity": "the energy of adding the first molecule", "eV": {"r²SCAN+rVV10": -1.0, "rev-vdW-DF2": -0.89, "optB88-vdW": -0.98, "HSE06-D3(BJ)": -1.19, "ωB97M-V": -1.1}, "agreement": "The slab's 5 methods with dispersion agree on the sign, and span 0.30 eV, or 30% of r²SCAN+rVV10's value."}, {"quantity": "the mean energy of adding a molecule, up to the full layer", "eV": {"r²SCAN+rVV10": -0.89, "rev-vdW-DF2": -0.76, "optB88-vdW": -0.91, "HSE06-D3(BJ)": -1.0, "ωB97M-V": -1.03}, "agreement": "The slab's 5 methods with dispersion agree on the sign, and span 0.27 eV, or 30% of r²SCAN+rVV10's value."}], "structure": {"about": "The full layer as r²SCAN+rVV10 relaxed it, in Å, without the hydrogens on carbon. The vacuum lies along +z.", "cell_in_the_plane": [[10.73, 0.0], [0.59, 10.85]], "molecules": ["H -0.91 6.95 15.44; O -0.27 7.14 14.74; C 0.58 8.27 15.07; C -0.19 9.10 16.07; C -0.08 8.80 17.43; C -0.95 9.39 18.35; C -1.94 10.26 17.91; C -2.04 10.58 16.56; C -1.15 10.02 15.65", "H 7.58 5.19 15.84; O 7.92 5.95 15.34; C 6.83 6.86 15.08; C 6.38 7.55 16.36; C 6.95 7.23 17.59; C 6.52 7.86 18.75; C 5.51 8.81 18.70; C 4.94 9.14 17.47; C 5.37 8.51 16.31", "H 4.60 0.78 15.59; O 5.46 1.04 15.18; C 5.41 2.47 15.01; C 5.80 3.12 16.32; C 7.13 3.19 16.73; C 7.47 3.65 18.00; C 6.47 4.04 18.89; C 5.14 3.98 18.49; C 4.81 3.52 17.22", "H 2.70 0.16 14.93; O 2.79 0.52 15.86; C 1.82 1.59 15.93; C 1.32 1.60 17.35; C 2.26 1.47 18.38; C 1.87 1.50 19.71; C 0.52 1.63 20.03; C -0.42 1.74 19.02; C -0.02 1.74 17.69", "H 3.08 6.63 13.75; O 3.49 6.01 14.38; C 2.49 5.09 14.85; C 2.08 5.42 16.28; C 2.92 6.19 17.09; C 2.62 6.42 18.42; C 1.46 5.88 18.98; C 0.61 5.12 18.18; C 0.92 4.89 16.84"], "atoms_of_the_face_that_they_are_bonded_to": "N 0.83 8.92 13.82; N 6.25 2.85 13.91; N 1.35 4.94 14.00; N 7.26 7.83 14.12; N 0.80 1.53 14.91"}, "notes_on_the_results": {"doubts": ["By r²SCAN+rVV10 this form wouldn't be taken up in 100 s at 100 Pa and then stay for a second, between 100 and 300 °C, so the layer may not form."]}, "run_times": ["search for a layer's packing with the learned potential PET-MAD and D3(BJ), 6 runs (120 to 195 atoms): 370 to 793 s each on 32 vCPUs (AMD EPYC, Intel Xeon).", "r²SCAN+rVV10 relaxation, with the learned potential PET-MAD choosing the steps, 3 runs (105 to 161 atoms): 31 to 91 s each on 16 vCPUs (AMD EPYC, Intel Xeon).", "r²SCAN+rVV10 single point, with a search for lower electronic states, 9 runs (105 to 189 atoms): 72 to 417 s each on 16 vCPUs (AMD EPYC, Intel Xeon).", "anneals by molecular dynamics, and relaxations with a learned potential, and not DFT, 6 runs (119 to 189 atoms): 32 to 91 s each on one shared H100.", "r²SCAN+rVV10 start of a relaxation, with the learned potential PET-MAD choosing the steps, 30 runs (119 to 189 atoms): 27 to 183 s each on 16 vCPUs (AMD EPYC, Intel Xeon).", "r²SCAN+rVV10 relaxation of a molecule in the DFT code, with the learned potential PET-MAD choosing the steps (14 atoms): 75 s on 8 vCPUs (Intel Xeon).", "r²SCAN+rVV10 single point of a molecule in the DFT code, with a search for lower electronic states (14 atoms): 97 s on 8 vCPUs (AMD EPYC).", "search for a layer's weakest molecule with the learned potential PET-MAD and D3(BJ) (180 atoms): 142 s on 16 vCPUs (Intel Xeon).", "rev-vdW-DF2 single point, with a search for lower electronic states, 7 runs (105 to 189 atoms): 33 to 103 s each on 16 vCPUs (AMD EPYC, Intel Xeon).", "optB88-vdW single point, with a search for lower electronic states, 7 runs (105 to 189 atoms): 38 to 69 s each on 16 vCPUs (AMD EPYC, Intel Xeon).", "HSE06-D3(BJ) single point, with a search for lower electronic states (105 atoms): 13 s on one H200.", "ωB97M-V single point, with a search for lower electronic states (105 atoms): 24 s on one H200.", "HSE06-D3(BJ) single point, with a search for lower electronic states, 6 runs (119 to 189 atoms): 149 to 459 s each on 16 vCPUs (AMD EPYC, Intel Xeon).", "ωB97M-V single point, with a search for lower electronic states, 5 runs (119 to 189 atoms): 592 to 681 s each on 16 vCPUs (AMD EPYC, Intel Xeon).", "ωB97M-V single point, with a search for lower electronic states (175 atoms): 29 s on one H100.", "rev-vdW-DF2 single point of a molecule in the DFT code, with a search for lower electronic states (14 atoms): 40 s on 8 vCPUs (AMD EPYC).", "optB88-vdW single point of a molecule in the DFT code, with a search for lower electronic states (14 atoms): 38 s on 8 vCPUs (AMD EPYC).", "HSE06-D3(BJ) single point of a molecule in the DFT code, with a search for lower electronic states (14 atoms): 52 s on 8 vCPUs (AMD EPYC).", "ωB97M-V single point of a molecule in the DFT code, with a search for lower electronic states (14 atoms): 220 s on 8 vCPUs (AMD EPYC)."]}